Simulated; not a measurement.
{"formula": "LiFeP", "space_group": "P4/nmm", "property": "magnetic ordering temperature, exchange couplings and magnons", "method": {"name": "r²SCAN linear response, with a classical Monte Carlo", "program": "The DFT code and UppASD 6.0.2"}, "notes": ["The spins are turned slightly, with all the electrons free to relax, and the energy is mapped on E = −Σ J e·e over pairs of unit vectors, so a positive J favours parallel spins.", "The response is on a k-mesh of 512 points, with 132 empty bands and a smearing of 0.1 eV.", "The model leaves out anisotropy, which can hold a collinear order against a small gain.", "The Curie–Weiss temperature is much rougher than an ordering temperature, and can have the wrong sign where couplings compete.", "A coupling's neighbours are the number of such pairs that an atom of its first site has, on average.", "The remaining notes are on the crystal's structure and ground state.", "In square sheets of Fe in tetrahedra, r²SCAN gives moments that are too large, and often a gap. Real crystals with such sheets are mostly metals, with smaller moments or, as in FeSe and LiFeAs, no magnetic order.", "r²SCAN can give a metal moments that are too large, or that the real one lacks, and can choose the wrong order."], "caution": "Some of these results are doubtful; see the notes after them.", "values": {"neel_temperature_K": null, "mean_field_temperature_K": null, "curie_weiss_temperature_K": -1240, "model_keeps_the_order": false, "magnon_bandwidth_meV": null, "mean_spins_with_what_they_induce_μB": {"Fe": 2.4}, "chief_couplings": [{"pair": "Fe–Fe", "distance_Å": 2.64, "neighbours": 2, "spins": "opposed", "J_meV": -132.9}, {"pair": "Fe–Fe", "distance_Å": 2.64, "neighbours": 2, "spins": "parallel", "J_meV": 34.9}, {"pair": "Fe–Fe", "distance_Å": 3.73, "neighbours": 4, "spins": "opposed", "J_meV": -26.9}, {"pair": "Fe–Fe", "distance_Å": 5.28, "neighbours": 2, "spins": "parallel", "J_meV": -11.0}, {"pair": "Fe–Fe", "distance_Å": 5.28, "neighbours": 2, "spins": "parallel", "J_meV": -2.0}, {"pair": "Fe–Fe", "distance_Å": 5.9, "neighbours": 4, "spins": "opposed", "J_meV": -4.2}, {"pair": "Fe–Fe", "distance_Å": 5.9, "neighbours": 4, "spins": "parallel", "J_meV": 2.6}, {"pair": "Fe–Fe", "distance_Å": 7.09, "neighbours": 8, "spins": "parallel", "J_meV": 0.8}]}, "structure": {"origin_choice": 2, "cell": {"a": 3.733, "c": 6.026}, "sites": [["Li", "2c", 0.25, 0.25, 0.349], ["Fe", "2a", 0.75, 0.25, 0], ["P", "2c", 0.25, 0.25, 0.7783]], "relaxed_in": "r²SCAN", "starting_structure": "a calculated one from the Materials Project"}, "measured": ["Measurements find no magnetic order, down to 4.2 K, by Mössbauer spectroscopy, on a powder (Błachowski et al., arXiv:1005.0494, 2010)."], "ground_state": {"method": "r²SCAN", "program": "dft", "energy_above_hull_meV_per_atom": 0, "magnetic_order": "antiferromagnetic"}, "notes_on_the_results": {"notes": ["In this calculation it is a metal.", "All of one atom's couplings add up to: Fe +444 meV. In such a sum each counts as positive where it favours this order. The model fades them out between 7 and 14 Å, and each sum is of the faded ones, though the chief couplings are given whole. Pairs that the crystal's symmetry relates have different couplings in this order, which no Heisenberg model on a rigid lattice would give. One cause may be that the order strains the cell, so that the pairs' lengths differ from those listed by up to 0.08 Å. The couplings are therefore averaged for all but the magnons, and then add up to: Fe +78.6 meV. In the model, parallel spins lie 200 meV per spin above this order, with the structure held.", "Cooled in UppASD, the model ends in another collinear order, 14 meV per spin below this order. That gain is 25.8% of the cooled state's energy. In that state the Fe–Fe pairs at 2.64 Å that are parallel in this order have a mean cosine of 0.00, and the Fe–Fe pairs at 3.73 Å that are opposed in this order have a mean cosine of 0.00.", "In a classical Monte Carlo (UppASD) the cooled state orders at 133 K, against 410 K in mean field. Since that state isn't the collinear order that was calculated, neither of its temperatures is given as a value. Couplings from small turns may not hold so far from the calculated order, so they suggest only that turning some spins would lower it.", "The remaining notes are on the crystal's structure and ground state.", "Learned potentials relaxed some other structures of this formula and put them higher, and DFT didn't calculate them, so one may still be lower.", "In its magnetic order, a distortion strains the crystal by up to 1.5%, which is averaged out in the structure that is given."]}, "run_times": {"this_property": ["r²SCAN single point (12 atoms, 96 k-points, spin-polarised, light settings): 10 s on 4 vCPUs (AMD EPYC).", "r²SCAN single point with exchange couplings (12 atoms, 512 k-points, spin-polarised): 20 min on 16 vCPUs (AMD EPYC).", "UppASD, classical Heisenberg Monte Carlo temperature scan with the model's ground state and spin waves (4 spins and 536 couplings per cell, supercells of some thousands of spins): 81 s on 16 vCPUs (Intel Xeon).", "Together these used 5.8 vCPU-hours."]}}